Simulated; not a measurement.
{"material": "amorphous Hf₃₈Zr₂₄Ta₂₁Nb₁₇ oxide", "nominal_atomic_percent": {"Hf": 11.91, "Nb": 5.33, "O": 68.65, "Ta": 6.58, "Zr": 7.52}, "how_its_cells_were_made": "The learned potential PET-MAD-S 1.6 cooled 6 melts of about 100 atoms (starting temperature 3900 to 4400 K) at 85 to 97 K/ps, with its pressure corrected to DFT's, to 45% of their starting temperature, and then to 300 K in a few ps. VASP, in r²SCAN+rVV10 without spin, then relaxed each glass's atoms and volume at 0 K. Springs kept the hot anions from pairing. So fast a quench leaves more disorder than a real glass has, and the composition may really crystallise or unmix.", "cell": "Number 5 of 6. One cell's values scatter about the glass's.", "atoms_in_the_cell": {"Hf": 12, "Nb": 6, "O": 70, "Ta": 6, "Zr": 8}, "structure": {"method": "A learned potential's quench, last relaxed in r²SCAN+rVV10 by our DFT code.", "cubic_cell_side_angstrom": 10.997, "positions_angstrom": {"Hf": [[7.25, 9.77, 7.98], [9.72, 7.16, 9.68], [6.15, 9.03, 2.76], [8.38, 5.03, 7.12], [4.42, 0.81, 5.85], [3.92, 8.82, 7.23], [3.33, 9.93, 3.58], [6.04, 7.1, 5.42], [7.15, 6.39, 0.77], [2.76, 2.27, 3.43], [6.9, 1.17, 3.15], [0.46, 2.47, 0.98]], "Nb": [[2.44, 3.37, 7.05], [3.86, 0.03, 0.53], [1.57, 6.01, 0.31], [9.09, 8.34, 5.48], [10.94, 10.09, 0.4], [2.07, 0.87, 9.04]], "O": [[10.86, 8.78, 1.6], [5.17, 3.66, 9.49], [5.37, 10.75, 3.67], [1.46, 5.96, 5.2], [8.5, 5.67, 10.52], [1.62, 4.12, 0.46], [5.97, 5.34, 4.32], [3.46, 5.4, 10.4], [6.43, 8.3, 0.88], [10.67, 6.44, 0.48], [2.51, 7.71, 0.21], [9.16, 10.57, 10.81], [3.95, 7.51, 8.92], [6.22, 5.29, 6.96], [8.29, 8.37, 8.94], [4.35, 2.61, 4.63], [6.83, 4.36, 1.03], [2.72, 0.65, 4.57], [6.01, 6.54, 10.03], [0.8, 4.17, 7.18], [7.92, 3.29, 6.06], [1.0, 6.51, 9.35], [7.21, 1.98, 10.2], [1.95, 3.21, 5.12], [1.82, 10.31, 10.67], [7.7, 0.91, 7.67], [5.97, 8.39, 7.07], [6.65, 10.65, 9.71], [8.56, 10.06, 6.24], [2.92, 0.47, 2.19], [2.2, 1.69, 0.12], [7.49, 10.41, 2.07], [3.89, 9.8, 5.55], [4.25, 9.62, 10.29], [4.17, 1.23, 9.87], [4.77, 7.86, 3.8], [2.33, 2.94, 8.97], [8.03, 3.9, 8.79], [0.34, 0.93, 9.1], [7.99, 1.83, 1.45], [6.45, 3.17, 3.33], [1.96, 7.87, 7.34], [3.98, 7.03, 5.94], [10.14, 7.97, 4.0], [7.27, 8.36, 4.31], [8.59, 6.93, 2.03], [8.59, 0.8, 4.1], [1.44, 6.35, 2.18], [2.74, 1.39, 7.12], [6.51, 1.41, 5.28], [0.88, 2.86, 2.87], [0.01, 0.63, 1.44], [10.93, 8.83, 9.77], [3.58, 5.16, 3.45], [10.16, 2.21, 5.7], [10.4, 7.94, 6.68], [4.05, 3.22, 1.77], [5.08, 2.53, 7.07], [2.62, 10.11, 8.24], [9.95, 5.16, 5.86], [8.02, 6.88, 6.15], [5.21, 6.16, 1.61], [9.87, 3.26, 0.05], [3.48, 4.86, 7.29], [5.25, 10.84, 7.51], [4.21, 9.33, 1.75], [5.52, 0.68, 1.07], [9.82, 5.92, 8.22], [2.14, 8.36, 3.81], [10.32, 5.11, 3.25]], "Ta": [[7.54, 0.32, 0.34], [2.93, 6.74, 4.32], [8.5, 1.33, 5.9], [5.25, 4.53, 2.58], [10.42, 6.8, 2.48], [8.12, 3.64, 10.66]], "Zr": [[1.9, 8.5, 9.36], [3.49, 3.33, 10.66], [5.88, 1.57, 8.69], [0.63, 6.32, 7.12], [4.89, 5.52, 8.68], [0.04, 3.88, 4.82], [4.58, 7.78, 10.98], [5.98, 3.55, 5.5]]}}, "density": {"method": "The volume that VASP's r²SCAN+rVV10 gave after the learned potential's quench.", "known_error": "It was 4% from the measured density (root mean square) in 45 oxide glasses and dense films.", "g_per_cm3": 7.04}, "thermal_conductivity": {"method": "Calculated by the harmonic theory of Allen and Feldman, in r²SCAN+rVV10 without spin, by our plane-wave PAW DFT code. That relaxed the cell's atoms again at its volume, to 0.003 eV/Å, and found its force constants by perturbation theory, at 500 eV and Γ. They were interpolated to 4×4×4 wavevectors, with the long-ranged forces of the Born charges. A mode's diffusivity sums its couplings to the others by the heat flux, and we gave that sum's delta function a Gaussian's standard deviation of 1.1 meV, which is four spacings of the lower half of the modes. The modes have Bose–Einstein statistics, and the structure is frozen at every temperature. Anharmonicity, the long free paths of sound waves, any electrons' heat and a film's interfaces are left out.", "known_error": "It usually reads low, and it failed its check on films. For about 55 bulk oxide glasses at room temperature, it gave a median 0.8 of the measured value, and 0.65 to 1.1 for eight in ten. About a quarter of those were measured as diffusivities, which we multiplied by our own heat capacities. For 19 oxide and nitride films the median was 0.8 too, but that range was 0.5 to 1.6, and it predicted the changes between one laboratory's films no better than assuming none. In–Zn and In–Ga–Zn oxides read 0.45 to 0.75, and no oxide of Hf or Zr could be checked. Other temperatures are nearly unchecked, and the cold values can be much lower still, as Si₃N₄'s was at 100 K.", "at_300_k_w_per_m_k": 0.775, "along_x_y_and_z_at_300_k_w_per_m_k": [0.711, 0.82, 0.795], "by_temperature_w_per_m_k": {"100 K": 0.374, "150 K": 0.522, "200 K": 0.633, "250 K": 0.715, "300 K": 0.775, "400 K": 0.851, "500 K": 0.895, "600 K": 0.921}}, "dielectric_response": {"method": "Perturbation theory in r²SCAN+rVV10 by our DFT code, on a shifted 2×2×2 mesh, with the ions' part from the harmonic modes at Γ. One soft mode can dominate that part in a cell.", "known_error": "These weren't themselves checked against measurements. In 356 oxide cells both constants were a median 2% above those of a method in VASP, whose static constant erred by about 25% against measured oxides. That one was 1.6 to 1.8 times too high for five of nine films with much La or Zr, and only 0.4 to 0.6 of the four highest measured constants, those of Nb₂O₅, SrTa₂O₆, LaLuO₃ and a bismuth borate.", "electronic_dielectric_constant": 4.48, "static_dielectric_constant": 20.1, "mean_born_charges_e": {"Hf": 5.1, "Nb": 5.67, "O": -2.48, "Ta": 6.15, "Zr": 5.21}}, "run_times": ["r²SCAN+rVV10 relaxation, perturbation theory with a field and Allen–Feldman sums in our DFT code (102 atoms): 807 s on 16 vCPUs (AMD EPYC)."]}